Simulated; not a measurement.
{"formula": "PrOs2B2", "space_group": "Fddd", "property": "electric field gradients and quadrupole couplings", "method": {"name": "r²SCAN", "program": "our DFT code", "known_error": "These runs use's own PAW data, which differ from the ground state's."}, "notes": ["The gradients are for atoms at rest. Vzz is the tensor's principal value of largest size. A coupling is the size of eQVzz/h, for the isotope's tabulated quadrupole moment Q (Stone, IAEA, INDC(NDS)-0833, 2021).", "Spin–orbit coupling is left out, which can move the gradients at and beside Os. In our tests it moved some heavy elements' by next to nothing, and Bi's in Bi₂Se₃ by over half.", "We haven't compared a gradient at Os with measurement, so the known error doesn't cover it.", "In our tests on five metals of lanthanides with 4f in the core, each relaxed in both codes, our DFT code's and VASP's gradients at atoms other than the lanthanide and Pt differed by up to a quarter, and small ones and their asymmetries by more.", "Any hyperfine field from the 4f moments of Pr is left out.", "The remaining notes are on the crystal's structure and ground state.", "Pr is calculated as trivalent, with its 4f electrons held in the core, so their moment and levels are left out. Its PAW file is pslibrary's, regenerated with an added f projector that was set by agreement with VASP.", "The ground state's values with spin–orbit coupling are our DFT code's without it, plus the changes that VASP finds in r²SCAN, since our DFT code can't add it with our PAW files that hold 4f electrons in the core."], "caution": "Some of these results are doubtful; see the notes after them.", "structure": {"origin_choice": 2, "cell": {"a": 6.591, "b": 9.169, "c": 10.071}, "sites": [["Pr", "8a", 0.125, 0.125, 0.125], ["Os", "16g", 0.125, 0.125, 0.4886], ["B", "16f", 0.125, 0.4414, 0.125]], "relaxed_in": "r²SCAN", "starting_structure": "a calculated one from the Materials Project"}, "values": {"sites": {"Pr": {"Vzz_1e21_V_per_m2": null}, "Os": {"Vzz_1e21_V_per_m2": 34.8, "asymmetry": 0.49, "Vzz_axis": "at 64° to its shortest bond (to B)", "isotope": "189Os", "quadrupole_coupling_size_MHz": 723, "highest_NQR_line_MHz": 376}, "B": {"Vzz_1e21_V_per_m2": -1.21, "asymmetry": 0.71, "isotope": "11B", "quadrupole_coupling_size_MHz": 1.19, "highest_NQR_line_MHz": 0.643}}}, "ground_state": {"method": "r²SCAN", "program": "our DFT code", "energy_above_hull_meV_per_atom": 0, "magnetic_order_without_4f_moments": "none"}, "notes_on_the_results": {"notes": ["In 10²¹ V/m², Vzz comes out as +7.15 (asymmetry 0.89) at Pr. That isn't given as a value, since the 4f electrons are frozen as a round shell, which leaves out their own gradient.", "By Löwdin's projections in our DFT code, Os's d orbitals hold 6.94 electrons, and dxy + dx²−y² − (dxz + dyz)/2 − dz² is −0.22, with z along the axis of Vzz. These counts move charge from anions to cations, so they compare only between sites with like neighbours, and to about 0.03 electron. A positive imbalance makes Vzz more positive, but uneven p orbitals, which aren't counted, often outweigh it.", "At B, a coarser mesh of k-points may change the gradient by up to a quarter, or by 0.04 × 10²¹ V/m² where it is small.", "Where the asymmetry is near 1, Vzz's sign and axis say little."]}, "run_times": {"this_property": ["Our DFT code, r²SCAN single point with electric field gradients (10 atoms, 2,592 k-points): 71 s on 4 vCPUs (Intel Xeon).", "Our DFT code, r²SCAN single point with electric field gradients on a coarser k-mesh as a check (10 atoms, 11×11×11 k-mesh): 34 s on 4 vCPUs (Intel Xeon).", "Our DFT code, r²SCAN single point (10 atoms, 576 k-points): 24 s on 4 vCPUs (AMD EPYC).", "Together these used 8.6 vCPU-minutes."]}}